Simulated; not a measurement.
{"formula": "Tb3CoGaS7", "space_group": "P6_3", "property": "Bader charges", "method": {"name": "r²SCAN, with Bader's analysis of the density", "program": "our DFT code", "known_error": "In our tests on ten compounds of lanthanides with 4f in the core, our DFT code's charge on the lanthanide was 0.03 to 0.08 e higher than VASP's, and no other element's differed by more."}, "notes": ["Sites are numbered by element in the order of the structure's list, and are given only where an element's atoms differ by 0.05 e or more.", "A Bader charge is not an oxidation state: in a salt it's usually smaller, and in an alloy it also counts how the atoms share the space.", "Our own script averages the atoms' charges, and gives any maximum of the density on a bond between two like atoms of a non-metal or metalloid to those atoms.", "The remaining notes are on the crystal's structure and ground state.", "Tb is calculated as trivalent, with its 4f electrons held in the core, so their moment and levels are left out. Its PAW file is pslibrary's, regenerated with an added f projector that was set by agreement with VASP.", "r²SCAN can choose the wrong magnetic order, or give one to a crystal that really has none."], "caution": "The crystal's structure or ground state is in some doubt; see the notes after the results.", "values": {"mean_charges_e": {"Tb": 1.98, "Co": 0.94, "Ga": 1.32, "S": -1.17}, "charges_of_unlike_sites_e": {"S1": -1.16, "S2": -1.15, "S3": -1.2}, "mean_basin_volumes_Å3": {"Tb": 16.0, "Co": 10.6, "Ga": 11.4, "S": 25.2}}, "structure": {"cell": {"a": 9.619, "c": 6.15}, "sites": [["Tb", "6c", 0.1561, 0.3769, 0], ["Co", "2a", 0, 0, 0.1747], ["Ga", "2b", "1/3", "2/3", 0.5739], ["S", "2b", "1/3", "2/3", 0.2093], ["S", "6c", 0.0885, 0.5673, 0.7301], ["S", "6c", 0.1021, 0.2351, 0.4094]], "relaxed_in": "r²SCAN", "starting_structure": "a measured one from the Crystallography Open Database"}, "ground_state": {"method": "r²SCAN", "program": "our DFT code", "energy_above_hull_meV_per_atom": 24, "magnetic_order_without_4f_moments": "antiferromagnetic", "kind_of_order_is_decided_in_this_method": false}, "notes_on_the_results": {"notes": ["The remaining notes are on the crystal's structure and ground state.", "In its magnetic order, a distortion shifts atoms by up to 0.02 Å, which is averaged out in the structure that is given.", "Without a U, the gap in r²SCAN of a compound with moments on an open d shell can be several times too narrow."]}, "run_times": {"this_property": ["Our DFT code, r²SCAN single point with Bader charges (48 atoms, 40 k-points, spin-polarised): 11 min on 16 vCPUs (Intel Xeon)."]}}